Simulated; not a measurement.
{"formula": "MgAg6In", "space_group": "P4/mmm", "property": "relaxed structure and formation energy", "method": {"name": "r²SCAN", "program": "dft", "known_error": "On alloys and other crystals with few anions or none in our tests, it missed measured formation enthalpies by 0.05 eV per atom and volumes by 1.5% on average. Its competing phases and elements may have used any of our builds. Put on one zero, their energies agreed within 0.13 meV per atom in nine of ten, but about one magnetic run in fifty ended in another state."}, "notes": ["A learned potential took the relaxation's first steps, and DFT finished it. No distortion of lower symmetry was looked for, except any that an order of spins or orbitals brings, so the crystal may be unstable against one.", "The hull is built from a list of measured and predicted phases of these elements, in the same method. Most of those were relaxed by a learned potential and then loosely by DFT, which in a few left the potential's cell as it was.", "In our tests the cohesive energies of 22 transition metals missed by 0.4 eV per atom on average, and a compound carries its elements' errors in proportion.", "The states at the Fermi level are averaged over about 0.1 eV.", "A label such as Ag1 counts that element's sites, in the structure's order.", "The formation energy is relative to hcp Mg, fcc Ag and tetragonal In.", "Our list of phases has no other structure of this formula, so none was compared."], "structure": {"cell": {"a": 5.853, "c": 4.18}, "sites": [["Mg", "1a", 0, 0, 0], ["Ag", "2f", 0, 0.5, 0], ["Ag", "4k", 0.2465, 0.2465, 0.5], ["In", "1c", 0.5, 0.5, 0]], "relaxed_in": "r²SCAN", "before_relaxation": {"source": "a calculated one from the Alexandria database", "space_group": "P4/mmm", "cell": {"a": 5.801, "c": 4.388}, "sites": [["Mg", "1a", 0, 0, 0], ["Ag", "2f", 0, 0.5, 0], ["Ag", "4k", 0.247, 0.247, 0.5], ["In", "1c", 0.5, 0.5, 0]]}}, "values": {"formation_energy_eV_per_atom": -0.088, "energy_above_hull_meV_per_atom": 4, "cohesive_energy_eV_per_atom": 2.75, "band_gap_eV": 0.0, "states_at_fermi_level_per_eV_per_atom": 0.26, "unenhanced_sommerfeld_coefficient_mJ_per_K2_per_mol_of_atoms": 0.61, "density_g_per_cm3": 9.12, "volume_Å3_per_atom": 17.9, "magnetic_order": "none", "dimensions_of_bonding": 3, "is_polar": false, "nearest_neighbours_Å": {"Ag–Ag": 2.89, "Mg–Ag": 2.92, "Ag–In": 2.93}, "neighbours": {"Mg": "12 Ag (8 at 2.92 and 4 at 2.93 Å) [cuboctahedron]", "Ag1": "2 Mg at 2.93 Å, 2 In at 2.93 Å and 8 Ag at 2.94 Å [cuboctahedron]", "Ag2": "8 Ag (2 at 2.89, 4 at 2.94 and 2 at 2.97 Å), 2 Mg at 2.92 Å and 2 In at 2.96 Å [cuboctahedron]", "In": "12 Ag (4 at 2.93 and 8 at 2.96 Å) [cuboctahedron]"}, "lowest_mixture_of_other_formulas": [{"formula": "Ag3In", "space_group": "Pmmn", "share_of_atoms": 0.5, "formation_energy_eV_per_atom": -0.054, "structure_is_by_analogy": true}, {"formula": "MgAg3", "space_group": "Cmcm", "share_of_atoms": 0.5, "formation_energy_eV_per_atom": -0.13, "structure_is_by_analogy": true}], "energy_above_that_mixture_meV_per_atom": 4}, "notes_on_the_results": {"notes": ["The relaxed crystal is itself among the listed phases, one from Alexandria.", "No lower state came from starting with parallel spins."]}, "run_times": {"relaxation_and_ground_state": ["The learned potential PET-MAD, first guess at the structure, which DFT may not use (8 atoms): 14 s on 4 vCPUs (AMD EPYC).", "r²SCAN single point, 5 runs (8 atoms): from 8 s (72 k-points, spin-polarised) to 14 s (588 k-points) on 4 vCPUs (AMD EPYC), summing to 53 s.", "r²SCAN relaxation (8 atoms, 250 k-points, 6 steps): 16 s on 4 vCPUs (AMD EPYC).", "r²SCAN relaxation (8 atoms, 588 k-points, 5 steps): 11 s on 16 vCPUs (AMD EPYC).", "r²SCAN single point with band energies (8 atoms, 300 k-points, bands at 163 k-points): 15 s on 4 vCPUs (AMD EPYC).", "Together these used 9.5 vCPU-minutes."]}}